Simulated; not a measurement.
{"formula": "Tl2In2SnCl6", "space_group": "C2/m", "property": "band gap", "method": {"name": "HSE06, without phonons or spin–orbit coupling, but for the values that name the coupling", "program": "dft", "known_error": "In our tests on 150 semiconductors to which it gave 1 to 4 eV, HSE06 missed the measured gap by 0.3 eV on average, and was up to about 1 eV too narrow in ionic ones."}, "notes": ["The change that spin–orbit coupling makes to the gap is from HSE06 made self-consistent with it.", "In our tests on five halides of Tl or Pb, HSE06's gap with the coupling was 0.4 to 1.0 eV narrower than the measured one."], "structure": {"cell": {"a": 8.128, "b": 11.934, "c": 7.615, "beta": 103.86}, "sites": [["Tl", "4g", 0, 0.1968, 0], ["In", "4h", 0, 0.3591, 0.5], ["Sn", "2c", 0, 0, 0.5], ["Cl", "4i", 0.1832, 0, 0.2227], ["Cl", "8j", 0.2084, 0.1704, 0.6997]], "relaxed_in": "r²SCAN+rVV10", "starting_structure": "a calculated one from the Alexandria database"}, "values": {"band_gap_eV": 2.61, "gap_type": "direct", "valence_top_at": "Γ", "conduction_bottom_at": "Γ", "least_direct_gap_eV": 2.61, "band_gap_with_spin_orbit_eV": 2.53, "least_direct_gap_with_spin_orbit_eV": 2.53}, "ground_state": {"method": "r²SCAN+rVV10", "program": "dft", "energy_above_hull_meV_per_atom": 110, "band_gap_eV": 2.12, "band_gap_with_spin_orbit_eV": 2.05, "magnetic_order": "none"}, "run_times": {"this_property": ["HSE06 single point with band energies, 2 runs (11 atoms): 15 s (12 k-points, bands at 1 k-point) and 26 s (24 k-points, bands at 5 k-points) on 16 vCPUs (Intel Xeon).", "HSE06+SOC single point with band energies (11 atoms, 12 k-points, bands at 1 k-point): 91 s on 16 vCPUs (Intel Xeon).", "Together these used 35 vCPU-minutes."]}}